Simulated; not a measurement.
{"formula": "Zn2Ni3O8", "space_group": "C2/m", "property": "spin–orbit splittings at the band edges", "method": {"name": "r²SCAN with spin–orbit coupling", "program": "dft", "known_error": "In our tests on 11 semiconductors with no atom heavier than tellurium, r²SCAN's split-off energies were typically 5% under the measured ones (in Carrier and Wei, arXiv:cond-mat/0403409), while its gaps are usually too narrow, and its spin splittings have had only one test against measurement (Sakano et al., arXiv:1205.3005)."}, "notes": ["The bands, and so the gap, were made self-consistent with spin–orbit coupling, with no atom moved.", "The crystal has an inversion, which with time reversal keeps every level twofold, so no band's spins are split.", "Coordinates of k are in the reciprocal axes of the conventional cell.", "The remaining notes are on the crystal's structure and ground state.", "In a compound of low-spin Fe, Co or Ni without moments, the gap in r²SCAN+U can be too wide as well as too narrow."], "caution": "The crystal's structure or ground state is in some doubt; see the notes after the results.", "values": {"r²SCAN_gap_without_the_coupling_eV": 0.99, "r²SCAN_gap_with_the_coupling_eV": 1.0, "valence_top_at": "near k = (0.25, 0, −0.29)", "conduction_bottom_at": "near k = (0.46, 0, −0.39)", "valence_spin_splitting_meV": 0, "valence_spin_splitting_coefficient_α_eV_Å": 0, "conduction_spin_splitting_meV": 0, "conduction_spin_splitting_coefficient_α_eV_Å": 0}, "structure": {"cell": {"a": 9.675, "b": 5.577, "c": 4.802, "beta": 103.52}, "sites": [["Zn", "4i", 0.2908, 0, 0.8847], ["Ni", "2a", 0, 0, 0], ["Ni", "4h", 0, 0.2516, 0.5], ["O", "4i", 0.1011, 0, 0.3791], ["O", "4i", 0.392, 0, 0.5816], ["O", "8j", 0.1132, 0.2262, 0.8712]], "relaxed_in": "r²SCAN+U (U = 2.4 eV on Ni)", "starting_structure": "a calculated one from the Alexandria database"}, "ground_state": {"method": "r²SCAN+U", "program": "dft", "energy_above_hull_meV_per_atom": 81, "magnetic_order": "none"}, "notes_on_the_results": {"notes": ["Without the coupling, neither edge is a threefold level that lies clear of the other bands, so no split-off energy is given.", "The remaining notes are on the crystal's structure and ground state.", "Learned potentials relaxed some other structures of this formula and put them higher, and DFT didn't calculate them, so one may still be lower."]}, "run_times": {"this_property": ["r²SCAN single point, 2 runs (13 atoms): 6 s (64 k-points) and 15 s (320 k-points) on 4 vCPUs (AMD EPYC).", "r²SCAN single point with band energies (13 atoms, 64 k-points, bands at 151 k-points): 8 s on 16 vCPUs (AMD EPYC).", "r²SCAN single point with band energies, 2 runs (13 atoms, 64 k-points): 7 s (bands at 23 k-points) and 8 s (bands at 15 k-points) on 4 vCPUs (AMD EPYC).", "r²SCAN+SOC single point with band energies (13 atoms, 64 k-points, with a search for the band edges over many further k-points): 9 s on 16 vCPUs (AMD EPYC).", "Together these used 6.9 vCPU-minutes."]}}